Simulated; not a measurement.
{"material": "PtTeS on arsenene", "family": "stacked monolayers of unlike semiconductors", "design": {"first": "arsenene", "second": "PtTeS"}, "what": "The band offsets of one monolayer on another. The barrier for an electron is the second sheet's conduction edge less the first's, and for a hole the first's valence edge less the second's. Where a sheet's two faces are of different elements, the one named last faces the other sheet. A polar sheet's free structure may be given either way up. No sheet's stability was tested. Structures are Cartesian, in Å.", "method": "Each free sheet is relaxed in r²SCAN+rVV10 within its structure type, after a rough relaxation in PBEsol. Its band edges against the vacuum are HSE06's, with r²SCAN's shift by spin–orbit coupling. A slightly strained common cell, relaxed in r²SCAN+rVV10, adds the dipole that joining makes. It stands for a twisted or incommensurate stack, on which the spacing and binding depend. The sheets' mixing of states and screening of each other are left out, as are excitons, and an alloy is one ordered cell. All is in VASP, without spin polarisation.", "check_against_measurements": {"summary": "No barrier for electrons was scored against a measurement in this family. Five between dichalcogenides of Mo, W or Pt were missed by 0.07 eV on average (Baranowski 2017, Li 2021, Catanzaro 2023, Zhao 2024, Zhang 2025). The one that was found for another sheet, from MoS₂ into BN, is converted from two measurements for holes that disagree (Xing 2020, Huberich 2026), and the calculation is 1.3 eV under their mean. The barrier for holes failed its check, mostly through doubtful measurements that it missed by up to 2.8 eV, as from WSe₂ into SnS₂ (Zribi 2019). It was 0.4 to 0.5 eV too small into BN from three dichalcogenides (Ulstrup 2019, Sushko 2020, Magorrian 2022), and 0.4 too large from MoSe₂ into PbI₂ (Xiao 2020). From WS₂ into GaS it is 0.97 eV, against 0.58 for stoichiometric GaS and 0.92 for a sulphur-poor film (Lu 2021). The least change below is a guess from those misses. No binding energy was checked.", "properties": {"barrier for electrons": {"bar": "unchecked", "least_change_taken_as_resolved": "0.6 eV"}}, "failed": {"barrier for holes": "an error in a change of 1.12 eV, against a bar of 0.35 and 1.07 for predicting no change, mostly through three doubtful measurements among nine"}}, "caution": "Some of these results are doubtful; see the notes after them.", "first": {"name": "arsenene", "formula": "As", "structure_type": "a buckled honeycomb", "edges_against_the_facing_vacuum_eV": {"r2SCAN": {"valence": -5.662, "conduction": -3.724}, "HSE06": {"valence": -5.839, "conduction": -3.596}, "HSE06_with_spin_orbit_shift": {"valence": -5.713, "conduction": -3.596}}, "edges_in_this_cell's_zone": ["Γ", "0.68 Å⁻¹ from Γ"], "gap_eV": 2.117, "least_direct_gap_eV": 2.726, "vacuum_rise_from_far_to_facing_side_eV": 0.0, "before_relaxing": {"symbols": ["As", "As"], "cell": [[3.5224, 0.0, 0.0], [-1.7612, 3.050488, 0.0], [0.0, 0.0, 15.236379]], "positions": [[0.0, 0.0, 7.0], [0.0, 2.033659, 8.236379]]}, "relaxed": {"symbols": ["As", "As"], "cell": [[3.564019, 0.0, 0.0], [-1.78201, 3.086531, 0.0], [0.0, 0.0, 15.377451]], "positions": [[0.0, 0.0, 7.0], [0.0, 2.057687, 8.377451]]}}, "second": {"name": "PtTeS", "formula": "PtTeS", "structure_type": "octahedra, like CdI₂", "edges_against_the_facing_vacuum_eV": {"r2SCAN": {"valence": -6.576, "conduction": -5.498}, "HSE06": {"valence": -6.78, "conduction": -5.339}, "HSE06_with_spin_orbit_shift": {"valence": -6.597, "conduction": -5.367}}, "edges_in_this_cell's_zone": ["Γ", "K"], "gap_eV": 1.23, "least_direct_gap_eV": 1.786, "vacuum_rise_from_far_to_facing_side_eV": 1.621, "before_relaxing": {"symbols": ["S", "Pt", "Te"], "cell": [[3.4463, 0.0, 0.0], [-1.72315, 2.984583, 0.0], [0.0, 0.0, 17.243592]], "positions": [[-0.0, 1.989722, 7.0], [0.0, 0.0, 8.359818], [1.72315, 0.994861, 10.243592]]}, "relaxed": {"symbols": ["S", "Pt", "Te"], "cell": [[3.755893, 0.0, 0.0], [-1.877947, 3.252699, 0.0], [0.0, 0.0, 16.6527]], "positions": [[-0.0, 2.168466, 7.0], [-0.0, 0.0, 8.208981], [1.877947, 1.084233, 9.6527]]}}, "alignment": "type II, with electrons in PtTeS and holes in arsenene, 0.76 eV apart", "barriers_from_first_into_second_eV": {"electron": -1.354, "hole": 0.468}, "stack": {"principal_strains": [[0.0063, 0.0063], [-0.0062, -0.0062]], "spacing_A": 3.317, "rigid_binding_meV_per_A2": 14.9, "rise_of_second_sheet_by_the_dipole_eV": 0.417, "before_relaxing": {"symbols": ["As", "As", "As", "As", "As", "As", "As", "As", "As", "As", "As", "As", "As", "As", "As", "As", "As", "As", "As", "As", "As", "As", "As", "As", "As", "As", "S", "Pt", "Te", "S", "Pt", "Te", "S", "Pt", "Te", "S", "Pt", "Te", "S", "Pt", "Te", "S", "Pt", "Te", "S", "Pt", "Te", "S", "Pt", "Te", "S", "Pt", "Te", "S", "Pt", "Te", "S", "Pt", "Te", "S", "Pt", "Te"], "cell": [[12.930773, 0.0, 0.0], [-6.465387, 11.198378, 0.0], [0.0, 0.0, 21.423151]], "positions": [[-2.984025, 10.336965, 7.0], [-1.492013, 8.901275, 8.377451], [0.497337, 9.475551, 7.0], [1.989349, 8.039861, 8.377451], [3.9787, 8.614137, 7.0], [5.470711, 7.178448, 8.377451], [7.460062, 7.752724, 7.0], [8.952073, 6.317034, 8.377451], [-1.98935, 6.89131, 7.0], [-0.497338, 5.45562, 8.377451], [1.492012, 6.029896, 7.0], [2.984024, 4.594207, 8.377451], [4.973374, 5.168482, 7.0], [6.465386, 3.732793, 8.377451], [8.454737, 4.307069, 7.0], [9.946748, 2.871379, 8.377451], [-0.994675, 3.445655, 7.0], [0.497337, 2.009965, 8.377451], [2.486687, 2.584241, 7.0], [3.978699, 1.148552, 8.377451], [5.968049, 1.722827, 7.0], [7.460061, 0.287138, 8.377451], [9.449411, 0.861414, 7.0], [4.476036, 10.624103, 8.377451], [0.0, 0.0, 7.0], [-4.973375, 9.762689, 8.377451], [8.930515, 0.17, 11.770451], [10.00808, 2.036396, 12.979432], [7.852951, 2.036397, 14.423151], [5.697822, 5.769189, 11.770451], [6.775387, 7.635586, 12.979432], [4.620257, 7.635586, 14.423151], [5.697822, 2.036397, 11.770451], [6.775387, 3.902793, 12.979432], [4.620257, 3.902793, 14.423151], [-0.767565, 9.501982, 11.770451], [6.775387, 0.17, 12.979432], [4.620257, 0.17, 14.423151], [2.465129, 7.635586, 11.770451], [3.542693, 9.501982, 12.979432], [1.387564, 9.501982, 14.423151], [2.465129, 3.902793, 11.770451], [3.542693, 5.769189, 12.979432], [1.387564, 5.76919, 14.423151], [2.465129, 0.17, 11.770451], [3.542693, 2.036396, 12.979432], [1.387564, 2.036397, 14.423151], [-0.767565, 5.769189, 11.770451], [0.31, 7.635586, 12.979432], [-1.84513, 7.635586, 14.423151], [-0.767565, 2.036397, 11.770451], [0.31, 3.902793, 12.979432], [-1.84513, 3.902793, 14.423151], [5.697822, 9.501982, 11.770451], [0.31, 0.17, 12.979432], [11.085644, 0.17, 14.423151], [-4.000258, 7.635586, 11.770451], [-2.922693, 9.501982, 12.979432], [-5.077823, 9.501982, 14.423151], [8.930515, 3.902793, 11.770451], [-2.922693, 5.769189, 12.979432], [7.852951, 5.76919, 14.423151]]}, "relaxed": {"symbols": ["As", "As", "As", "As", "As", "As", "As", "As", "As", "As", "As", "As", "As", "As", "As", "As", "As", "As", "As", "As", "As", "As", "As", "As", "As", "As", "S", "Pt", "Te", "S", "Pt", "Te", "S", "Pt", "Te", "S", "Pt", "Te", "S", "Pt", "Te", "S", "Pt", "Te", "S", "Pt", "Te", "S", "Pt", "Te", "S", "Pt", "Te", "S", "Pt", "Te", "S", "Pt", "Te", "S", "Pt", "Te"], "cell": [[12.930773, 0.0, 0.0], [-6.465387, 11.198378, 0.0], [0.0, 0.0, 21.423002]], "positions": [[-2.997597, 10.343433, 7.052017], [-1.50352, 8.884338, 8.396334], [0.473401, 9.492014, 7.018988], [1.968007, 8.050219, 8.378288], [3.98243, 8.627862, 7.041581], [5.465022, 7.185689, 8.422318], [7.462199, 7.750986, 7.057698], [8.954506, 6.293546, 8.414467], [-2.004249, 6.878493, 7.01766], [-0.48683, 5.446698, 8.368186], [1.501897, 6.034567, 7.0], [2.996878, 4.614438, 8.390032], [4.996937, 5.180403, 7.035661], [6.468814, 3.73485, 8.425106], [8.456242, 4.288341, 7.042524], [9.952147, 2.861668, 8.419192], [-0.992832, 3.419576, 7.027067], [0.515153, 2.016334, 8.416702], [2.501565, 2.58641, 7.039397], [3.984653, 1.154258, 8.426804], [5.962704, 1.732052, 7.045097], [7.442975, 0.288286, 8.417052], [9.439491, 0.856817, 7.047575], [4.464995, 10.631963, 8.430357], [0.000984, -0.004906, 7.064647], [-4.973501, 9.756406, 8.438591], [8.938508, 0.172654, 11.722579], [10.005146, 2.039077, 12.944241], [7.854608, 2.040009, 14.423002], [5.702153, 5.753653, 11.723319], [6.776691, 7.63528, 12.933797], [4.626082, 7.632756, 14.403123], [5.703265, 2.036022, 11.724109], [6.774496, 3.90107, 12.949588], [4.622301, 3.890369, 14.41896], [-0.751612, 9.514916, 11.736424], [6.781475, 0.17427, 12.948054], [4.626546, 0.170478, 14.411189], [2.478267, 7.623373, 11.745181], [3.549893, 9.503585, 12.942995], [1.397884, 9.510623, 14.413086], [2.458472, 3.889938, 11.73849], [3.545675, 5.760527, 12.952682], [1.388738, 5.764857, 14.411462], [2.467201, 0.174234, 11.71151], [3.544363, 2.030837, 12.943448], [1.386388, 2.027336, 14.401177], [-0.777915, 5.779305, 11.74825], [0.313031, 7.639733, 12.957982], [-1.85033, 7.642399, 14.40757], [-0.783217, 2.039584, 11.723155], [0.304877, 3.900523, 12.951944], [-1.855481, 3.904659, 14.412596], [5.699648, 9.496904, 11.711578], [0.30844, 0.169078, 12.928318], [11.089087, 0.175192, 14.401821], [-3.996875, 7.64525, 11.722933], [-2.920795, 9.50783, 12.939287], [-5.079392, 9.503211, 14.393411], [8.919023, 3.909988, 11.726367], [-2.930852, 5.773376, 12.950485], [7.842547, 5.771381, 14.413532]]}}, "notes_on_the_results": {"warnings": ["One barrier is too near zero for this method to settle the type of alignment."]}, "run_times": ["r²SCAN+rVV10 relaxation of a free sheet in VASP, on 9×9 k-points (2 atoms): 162 s on 16 vCPUs (AMD EPYC).", "r²SCAN and HSE06 bands of a free sheet in VASP, on 18×18 k-points (2 atoms): 73 s on 16 vCPUs (AMD EPYC).", "r²SCAN bands of a free sheet with spin–orbit coupling in VASP, on 36×36 k-points (2 atoms): 79 s on 16 vCPUs (AMD EPYC).", "r²SCAN+rVV10 relaxation of a free sheet in VASP, on 8×8 k-points (3 atoms): 341 s on 16 vCPUs (Intel Xeon).", "r²SCAN and HSE06 bands of a free sheet in VASP, on 12×12 k-points (3 atoms): 122 s on 16 vCPUs (AMD EPYC).", "r²SCAN bands of a free sheet with spin–orbit coupling in VASP, on 24×24 k-points (3 atoms): 206 s on 16 vCPUs (Intel Xeon).", "r²SCAN+rVV10 search for the stack's spacing in VASP, on 2×2 k-points (62 atoms): 701 s on 60 vCPUs (AMD EPYC).", "r²SCAN+rVV10 relaxation of the stack in VASP, on 2×2 k-points (62 atoms): 998 s on 60 vCPUs (AMD EPYC).", "r²SCAN+rVV10 energy and dipole of the stack in VASP, on 2×2 k-points (62 atoms): 395 s on 60 vCPUs (Intel Xeon).", "r²SCAN+rVV10 energy and dipole of the stack's lower sheet in VASP, on 2×2 k-points (26 atoms): 89 s on 60 vCPUs (Intel Xeon).", "r²SCAN+rVV10 energy and dipole of the stack's upper sheet in VASP, on 2×2 k-points (36 atoms): 240 s on 60 vCPUs (AMD EPYC)."]}